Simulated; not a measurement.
{"formula": "Ba3Pd2Ge4", "space_group": "C2/m", "property": "Bader charges", "method": {"name": "r²SCAN, with Bader's analysis of the density", "program": "our DFT code", "known_error": "In our tests on over 100 crystals, our DFT code's and VASP's mean charges of an element differed by 0.01 e in the median, and by about 0.3 e at most, in perchlorates, where our DFT code's match a calculation with all the electrons."}, "notes": ["Sites are numbered by element in the order of the structure's list, and are given only where an element's atoms differ by 0.05 e or more.", "A Bader charge is not an oxidation state: in a salt it's usually smaller, and in an alloy it also counts how the atoms share the space.", "Our own script averages the atoms' charges, and gives any maximum of the density on a bond between two like atoms of a non-metal or metalloid to those atoms.", "Electrons between the atoms, as in an electride, count as an atom's unless the density has a maximum there."], "structure": {"cell": {"a": 12.677, "b": 4.228, "c": 9.166, "beta": 95.3}, "sites": [["Ba", "2a", 0, 0, 0], ["Ba", "4i", 0.3277, 0, 0.336], ["Pd", "4i", 0.3936, 0, 0.7226], ["Ge", "4i", 0.0491, 0, 0.3865], ["Ge", "4i", 0.2772, 0, 0.9344]], "relaxed_in": "r²SCAN", "starting_structure": "a calculated one from the Alexandria database"}, "values": {"mean_charges_e": {"Ba": 1.28, "Pd": -0.82, "Ge": -0.55}, "charges_of_unlike_sites_e": {"Ge1": -0.48, "Ge2": -0.62}, "mean_basin_volumes_Å3": {"Ba": 28.0, "Pd": 26.9, "Ge": 26.7}}, "ground_state": {"method": "r²SCAN", "program": "our DFT code", "energy_above_hull_meV_per_atom": 40, "magnetic_order": "none"}, "run_times": {"this_property": ["Our DFT code, r²SCAN single point with Bader charges (9 atoms, 384 k-points): 16 s on 16 vCPUs (AMD EPYC)."]}}